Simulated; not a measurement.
{"formula": "Ca2Zn2As3", "space_group": "C2/m", "property": "orbital make-up of the electronic states", "method": {"name": "r²SCAN, with Löwdin's projections of the states", "program": "our DFT code", "known_error": "In our tests on 61 crystals, our DFT code and VASP agreed within 0.05 eV on a centre and 1 point on a share nine times in ten, but another choice of orbitals often changes a share by 10 to 60% of itself, and typically moves a centre by 0.1 eV, or by 0.3 for an early metal's d and 0.7 for a metal's p."}, "notes": ["Our DFT code projects the states on free atoms' orbitals, made orthogonal by Löwdin's method, and our own script averages over energy, so counts and shares are approximate.", "A shell's centre is the mean energy of the middle 80% of its filled states, over all its element's atoms, and its marks are the means around their 10% and 90% points. Its count includes its share of the bonds, so a formally empty shell has one too.", "In our tests against measurement (in arXiv:1505.05245 and arXiv:2007.11150), r²SCAN put the d states of Zn and Cd 1.6 to 3.2 eV too high.", "Energies are from the valence-band top, and states are counted down to −17 eV. A shell may have gaps between its marks, so its centre is a mean and needn't be a level. Weight in a distant band can pull a mark far out, and the centre too.", "The shares of the highest filled and the lowest empty state are means over any states that are degenerate with them. Those within 0.3 eV can differ, since a flatter band nearby can outweigh that state.", "The rest of the states lies in shells that aren't named, such as most elements' outer s, or in no orbital, as between the atoms. Most metals' empty p shells aren't projected on, so their neighbours' counts and shares take in part of that weight.", "The empty d shell of Ca is projected on for the shares, and not for the counts.", "The d shell of Ca is wide enough to take in part of the neighbours' states, so its weight in the filled states can be too high."], "caution": "The crystal's structure or ground state is in some doubt; see the notes after the results.", "structure": {"cell": {"a": 15.58, "b": 4.171, "c": 11.551, "beta": 125.96}, "sites": [["Ca", "4i", 0.1076, 0, 0.4535], ["Ca", "4i", 0.234, 0, 0.8345], ["Zn", "4i", 0.0888, 0, 0.1552], ["Zn", "4i", 0.4579, 0, 0.1871], ["As", "4i", 0.1176, 0, 0.9643], ["As", "4i", 0.3443, 0, 0.6934], ["As", "4i", 0.4187, 0, 0.3747]], "relaxed_in": "r²SCAN", "starting_structure": "a calculated one, made by putting other elements into a structure from the Materials Project or the Crystallography Open Database and relaxing it with the learned potential PET-OMat"}, "values": {"filled_shells": {"Zn 3d": {"electrons_per_atom": 10.0, "centre_eV": -7.65, "lower_mark_eV": -7.9, "upper_mark_eV": -7.4}, "As 4s": {"electrons_per_atom": 1.8, "centre_eV": -11.1, "lower_mark_eV": -12.4, "upper_mark_eV": -7.0}, "As 4p": {"electrons_per_atom": 4.7, "centre_eV": -2.87, "lower_mark_eV": -5.6, "upper_mark_eV": -1.2}}, "shares_within_0.3_eV_of_the_valence_band_top_percent": {"As 4p": 83, "Ca 3d": 13, "Zn 3d": 2, "the rest": 3}, "shares_within_0.3_eV_of_the_conduction_band_bottom_percent": {"As 4p": 38, "Ca 3d": 34, "As 4s": 8, "Zn 3d": 1, "the rest": 19}, "shares_of_the_highest_filled_state_percent": {"As 4p": 88, "Ca 3d": 9, "Zn 3d": 2, "the rest": 2}, "shares_of_the_lowest_empty_state_percent": {"As 4p": 30, "Ca 3d": 29, "As 4s": 13, "Zn 3d": 1, "the rest": 27}}, "ground_state": {"method": "r²SCAN", "program": "our DFT code", "energy_above_hull_meV_per_atom": 8, "magnetic_order": "none"}, "notes_on_the_results": {"notes": ["The remaining notes are on the crystal's structure and ground state.", "In r²SCAN, a gap as narrow as this crystal's is often half the real one, or less."]}, "run_times": {"this_property": ["Our DFT code, r²SCAN single point with density of states, 2 runs (14 atoms, 8×8×8 k-mesh, 14×14×14 k-mesh for the density of states): 2.0 to 2.2 min each on 16 vCPUs (AMD EPYC).", "Of these, the runs added for the analysis of the shells (methods run: r²SCAN) used 33 vCPU-minutes.", "Of these, the runs added for the analysis of the band edges (methods run: r²SCAN) used 35 vCPU-minutes.", "A calculation may also rest on runs that weren't added for it."]}}